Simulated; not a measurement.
{"formula": "Pd12Cu6Te", "space_group": "R-3", "property": "orbital make-up of the electronic states", "method": {"name": "r²SCAN, with Löwdin's projections of the states", "program": "our DFT code", "known_error": "In our tests on 61 crystals, our DFT code and VASP agreed within 0.05 eV on a centre and 1 point on a share nine times in ten, but another choice of orbitals often changes a share by 10 to 60% of itself, and typically moves a centre by 0.1 eV, or by 0.3 for an early metal's d and 0.7 for a metal's p."}, "notes": ["Our DFT code projects the states on free atoms' orbitals, made orthogonal by Löwdin's method, and our own script averages over energy, so counts and shares are approximate.", "A shell's centre is the mean energy of the middle 80% of its filled states, over all its element's atoms, and its marks are the means around their 10% and 90% points. Its count includes its share of the bonds, so a formally empty shell has one too.", "Energies are from the Fermi level, and states are counted down to −12 eV, or −17 for Te 5s and Te 5p. A shell may have gaps between its marks, so its centre is a mean and needn't be a level. Weight in a distant band can pull a mark far out, and the centre too.", "Densities of states are of both spins, and are converged to about 5%, except beside narrow peaks and in dips. Those at the Fermi level are averaged over about 0.1 eV, so beside a steep edge they take in its tail.", "The rest of the states lies in shells that aren't named, such as most elements' outer s, or in no orbital, as between the atoms. Most metals' empty p shells aren't projected on, so their neighbours' counts and shares take in part of that weight.", "These states are calculated without spin–orbit coupling, which would split Te 5p."], "values": {"filled_shells": {"Pd 4d": {"electrons_per_atom": 9.4, "centre_eV": -2.6, "lower_mark_eV": -4.6, "upper_mark_eV": -0.6}, "Cu 3d": {"electrons_per_atom": 9.8, "centre_eV": -2.09, "lower_mark_eV": -3.7, "upper_mark_eV": -0.9}, "Te 5s": {"electrons_per_atom": 1.7, "centre_eV": -12.74, "lower_mark_eV": -13.5, "upper_mark_eV": -3.8}, "Te 5p": {"electrons_per_atom": 3.8, "centre_eV": -5.64, "lower_mark_eV": -6.9, "upper_mark_eV": -1.6}}, "states_at_the_fermi_level_per_eV_per_atom": 0.68, "mean_states_per_eV_per_atom_in_ranges_from_the_fermi_level": {"−1.5 to 0 eV": 1.79, "−0.3 to 0 eV": 0.95, "0 to 0.3 eV": 0.42, "0 to 1.5 eV": 0.32}, "shares_at_the_fermi_level_percent": {"Pd 4d": 71, "Cu 3d": 10, "Te 5p": 4, "Te 5s": 1, "the rest": 14}, "states_at_the_fermi_level_per_eV_per_atom_of_its_element": {"Pd 4d": 0.77, "Cu 3d": 0.22, "Te 5s": 0.15, "Te 5p": 0.51}}, "structure": {"cell": {"a": 11.838, "c": 6.705}, "sites": [["Pd", "18f", 0.0125, 0.1427, 0.6615], ["Pd", "18f", 0.0645, 0.5598, 0.6719], ["Cu", "18f", 0.0337, 0.2802, 0.3302], ["Te", "3a", 0, 0, 0]], "relaxed_in": "r²SCAN", "starting_structure": "a calculated one from the Alexandria database"}, "ground_state": {"method": "r²SCAN", "program": "our DFT code", "energy_above_hull_meV_per_atom": 38, "magnetic_order": "none"}, "notes_on_the_results": {"notes": ["Within 1.5 eV of the Fermi level the density of states, per eV and atom and averaged over about 0.1 eV, is highest (2.32) at the lower end of that range. Within 1.5 eV of the Fermi level it is lowest (0.27) at +1.45 eV."]}, "run_times": {"this_property": ["Our DFT code, r²SCAN single point with density of states (19 atoms, 7×7×7 k-mesh, 12×12×12 k-mesh for the density of states): 2.5 min on 16 vCPUs (Intel Xeon)."]}}